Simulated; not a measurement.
{"formula": "Hf6RuGa2", "space_group": "P-62m", "property": "electric field gradients and quadrupole couplings", "method": {"name": "r²SCAN", "program": "dft", "known_error": "In our tests on 74 crystals, 83 quadrupole couplings of various elements lay typically 10% from the measured ones, and within 25% four times in five, though small ones can be far off."}, "notes": ["The gradients are for atoms at rest. Vzz is the tensor's principal value of largest size. A coupling is the size of eQVzz/h, for the isotope's tabulated quadrupole moment Q (Stone, IAEA, INDC(NDS)-0833, 2021). A site's number counts its element's sites in the structure's order.", "Spin–orbit coupling is left out, which can move the gradients at and beside Hf. In our tests it moved some heavy elements' by next to nothing, and Bi's in Bi₂Se₃ by over half."], "caution": "Some of these results are doubtful; see the notes after them.", "values": {"sites": {"Hf1": {"Vzz_1e21_V_per_m2": -19.0, "asymmetry": 0.57, "isotope": "177Hf", "quadrupole_coupling_size_MHz": 1549, "highest_NQR_line_MHz": 320}, "Hf2": {"Vzz_1e21_V_per_m2": 4.49, "asymmetry": 0.02, "isotope": "177Hf", "quadrupole_coupling_size_MHz": 366, "highest_NQR_line_MHz": 78.4}, "Ru": {"Vzz_1e21_V_per_m2": 16.2, "asymmetry": 0.0, "isotope": "101Ru", "quadrupole_coupling_size_MHz": 180, "highest_NQR_line_MHz": 53.9}, "Ga": {"Vzz_1e21_V_per_m2": 10.1, "asymmetry": 0.0, "Vzz_axis": "along c", "isotope": "69Ga", "quadrupole_coupling_size_MHz": 41.6, "highest_NQR_line_MHz": 20.8}}}, "structure": {"cell": {"a": 7.832, "c": 3.315}, "sites": [["Hf", "3f", 0.3994, 0, 0], ["Hf", "3g", 0.7387, 0, 0.5], ["Ru", "1a", 0, 0, 0], ["Ga", "2d", "1/3", "2/3", 0.5]], "relaxed_in": "r²SCAN", "starting_structure": "a calculated one from the Alexandria database"}, "ground_state": {"method": "r²SCAN", "program": "dft", "energy_above_hull_meV_per_atom": 69, "magnetic_order": "none"}, "notes_on_the_results": {"notes": ["By Löwdin's projections, Ga's p orbital along the axis of Vzz holds 0.72 electrons, and the two across it 0.96 each on average. These counts move charge from anions to cations, so they compare only between sites with like neighbours, and to about 0.03 electron. In our tests such counts followed large changes of a gradient, but not always those of about 10%.", "At Hf1, Hf2 and Ru, a coarser mesh of k-points may change the gradient by up to a quarter, or by 0.04 × 10²¹ V/m² where it is small."]}, "run_times": {"this_property": ["r²SCAN single point with electric field gradients (9 atoms, 3,025 k-points): 36 s on 16 vCPUs (AMD EPYC).", "r²SCAN single point with electric field gradients (9 atoms, 1,216 k-points): 3.1 min on 4 vCPUs (Intel Xeon).", "r²SCAN single point (9 atoms, 735 k-points): 2.4 min on 4 vCPUs (Intel Xeon).", "Together these used 32 vCPU-minutes."]}}